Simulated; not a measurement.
{"formula": "Cu3TaTe4", "space_group": "P-43m", "property": "self-trapping of a carrier as a small polaron", "of": {"carrier": "electron"}, "method": {"name": "r²SCAN+rVV10 supercell at one k-point, searched from several distortions in PBEsol, with the carrier's self-interaction avoided by taking its energy from an orbital of the distorted, neutral cell and its forces from a run with a twentieth of it", "program": "VASP 6.6.1, with our DFT code for the permittivities", "known_error": "In 34 cases in oxides and halides, of which only three were free holes, it agreed with measurement on whether a carrier traps itself."}, "notes": ["A starting distortion around a single atom was calculated for Ta and Cu, and for no other element.", "The values leave out spin–orbit coupling.", "The remaining notes are on the crystal's structure and ground state.", "r²SCAN+rVV10 puts Cu's and Ag's filled d levels too high, so such a compound's gap is typically 0.6 to 1.1 eV too narrow, and can close."], "structure": {"cell": {"a": 5.903}, "sites": [["Cu", "3c", 0, 0.5, 0.5], ["Ta", "1b", 0.5, 0.5, 0.5], ["Te", "4e", 0.2409, 0.2409, 0.2409]], "relaxed_in": "r²SCAN+rVV10", "starting_structure": "a calculated one from the Materials Project"}, "values": {"trapping_energy_eV": 0.0}, "ground_state": {"method": "r²SCAN+rVV10", "program": "our DFT code", "energy_above_hull_meV_per_atom": 0, "magnetic_order": "none"}, "notes_on_the_results": {"notes": ["The supercell has 48 atoms, and its images lie 10.2 Å apart. In that cell, at one mean-value k-point, away from Γ, VASP relaxed two starting distortions with PBEsol, in which none bound the electron, and then the likeliest of them with r²SCAN+rVV10. In r²SCAN+rVV10, at that k-point, the undistorted cell's lowest empty orbital is 51% on Ta, 26% on Cu and 24% on Te, counting only what lies within spheres about the atoms, which would miss much of it if it is s-like.", "No self-trapped electron was found. From the likeliest starting structure it spread too far to count as localised in both functionals, even when the forces that it exerts on the atoms were artificially increased. So the trapping energy is given as 0. A large polaron, wider than the cell, isn't ruled out."]}, "run_times": {"this_property": ["Our DFT code, r²SCAN single point, 2 runs (8 atoms): 6 s (54 k-points) and 14 s (256 k-points) on 4 vCPUs.", "Our DFT code, r²SCAN single point with band energies, 2 runs (8 atoms, 54 k-points): 12 s (bands at 19 k-points) and 19 s (bands at 29 k-points) on 4 vCPUs.", "Our DFT code, r²SCAN DFPT Γ-point phonons, permittivity and Born charges with their ground state (8 atoms, 5×5×5 k-mesh, further k-points of its own for the field's response): 22 s on 16 vCPUs (AMD EPYC)."]}}